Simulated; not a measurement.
{"formula": "NaAgF5", "space_group": "C2/c", "property": "relaxed structure and formation energy", "method": {"name": "r²SCAN", "program": "dft", "known_error": "On oxides and halides in our tests, it missed measured formation enthalpies by 0.07 eV per atom and volumes by 1% on average. Its competing phases and elements may have used any of our builds. Put on one zero, their energies agreed within 0.13 meV per atom in nine of ten, but about one magnetic run in fifty ended in another state."}, "notes": ["DFT took every step of the relaxation. No distortion of lower symmetry was looked for, except any that an order of spins or orbitals brings, so the crystal may be unstable against one.", "The hull is built from a list of measured and predicted phases of these elements, in the same method. Most of those were relaxed by a learned potential and then loosely by DFT, which in a few left the potential's cell as it was.", "In our tests the cohesive energies of 22 transition metals missed by 0.4 eV per atom on average, and a compound carries its elements' errors in proportion.", "A label such as F1 counts that element's sites, in the structure's order.", "The crystal's structure is within 0.1 Å of space group Immm.", "The formation energy is relative to bcc Na, fcc Ag and F₂ molecules."], "caution": "Some of these results are doubtful; see the notes after them.", "structure": {"cell": {"a": 9.209, "b": 6.368, "c": 8.219, "beta": 116.47}, "sites": [["Na", "4e", 0, 0.4993, 0.25], ["Ag", "4a", 0, 0, 0], ["F", "4e", 0, 0.0015, 0.25], ["F", "8f", 0.0038, 0.3012, 0.001], ["F", "8f", 0.2303, 0.0056, 0.615]], "relaxed_in": "r²SCAN", "before_relaxation": {"source": "a calculated one from the Alexandria database", "space_group": "C2/c", "cell": {"a": 9.054, "b": 6.299, "c": 8.334, "beta": 114.8}, "sites": [["Na", "4e", 0, 0.4835, 0.25], ["Ag", "4a", 0, 0, 0], ["F", "4e", 0, 0.0421, 0.25], ["F", "8f", 0.0543, 0.3017, 0.005], ["F", "8f", 0.2278, 0.0802, 0.6183]]}}, "values": {"formation_energy_eV_per_atom": -1.611, "energy_above_hull_meV_per_atom": 19, "cohesive_energy_eV_per_atom": 2.8, "band_gap_eV": 0.0, "states_at_fermi_level_per_eV_per_atom": 0.05, "unenhanced_sommerfeld_coefficient_mJ_per_K2_per_mol_of_atoms": 0.12, "density_g_per_cm3": 3.48, "volume_Å3_per_atom": 15.41, "magnetic_order": "none", "dimensions_of_bonding": 3, "is_polar": false, "nearest_neighbours_Å": {"Ag–F": 1.9, "Na–F": 2.22}, "neighbours": {"Na": "6 F (2 at 2.22, 2 at 2.41 and 2 at 2.42 Å)", "Ag": "6 F (2 at 1.90, 2 at 1.92 and 2 at 2.05 Å) [AgF₆ octahedron]", "F1": "2 Ag at 2.05 Å (179° apart)", "F2": "1 Ag at 1.92 Å and 2 Na at 2.41 and 2.42 Å", "F3": "1 Ag at 1.90 Å and 1 Na at 2.22 Å"}, "shortest_distances_of_other_pairs_Å": {"Na–Ag": 3.79}, "lowest_mixture_of_other_formulas": [{"formula": "NaAgF6", "space_group": "R-3", "share_of_atoms": 0.571, "formation_energy_eV_per_atom": -1.436, "structure_is_from": "Alexandria"}, {"formula": "NaAgF4", "space_group": "I4/mcm", "share_of_atoms": 0.429, "formation_energy_eV_per_atom": -1.89, "structure_is_from": "the Materials Project"}], "energy_above_that_mixture_meV_per_atom": 19}, "notes_on_the_results": {"notes": ["The states at the Fermi level are averaged over about 0.1 eV. Its bands overlap so little that this average may be what gives it most of them, so they and the Sommerfeld coefficient are only rough.", "The crystal's relaxation moved far from the starting structure.", "Through its 6 F, Na shares edges with 2 Na, and corners with 6 Ag. Through its 6 F, Ag shares corners with 6 Na and 2 Ag (Ag–F–Ag 179°).", "Another structure of this formula, one from Alexandria in space group C2/c, lies 1 meV per atom below the crystal, which counts as a tie, and its volume is about 2% smaller.", "No lower state came from starting with parallel or opposed spins.", "It has no gap, as the valence and conduction bands overlap, by at least 0.19 eV.", "Its bands, in r²SCAN, touch or overlap only slightly, and that functional can close a real gap."]}, "run_times": {"relaxation_and_ground_state": ["The learned potential PET-MAD, first guess at the structure, which DFT may not use (14 atoms): 9 s on 4 vCPUs (AMD EPYC).", "r²SCAN single point, 8 runs (14 atoms): from 5 s (36 k-points, light settings) to 21 s (36 k-points, spin-polarised, light settings) on 4 vCPUs (Intel Xeon), summing to 2.0 min.", "r²SCAN single point, 8 runs: from 5 s (14 atoms, 98 k-points, spin-polarised, light settings) to 21 s (14 atoms, 384 k-points) on 16 vCPUs, summing to 73 s.", "r²SCAN relaxation, 8 runs (14 atoms): from 4 s (48 k-points, 2 steps) to 48 s (192 k-points, spin-polarised, 9 steps) on 16 vCPUs, summing to 2.4 min.", "r²SCAN relaxation (14 atoms, 40 k-points, 7 steps): 15 s on 4 vCPUs (Intel Xeon).", "r²SCAN single point with band energies, 3 runs (14 atoms, 245 k-points): from 7 s (bands at 297 k-points) to 12 s (bands at 88 k-points) on 16 vCPUs, summing to 30 s.", "Together these used 75 vCPU-minutes."]}}